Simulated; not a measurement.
{"property": "core-level binding energies and their shifts (XPS)", "surface": "hydroxylated monoclinic ZrO₂(-111), with 4.5 bridging OH per nm²", "species": "NMe3 (trimethylamine), adsorbed whole. Its N is bonded to 1 Zr of the surface.", "structure_from": "r²SCAN+rVV10 in our DFT code relaxed it, after a search with a learned potential. It's the lowest structure found in which the adsorbate stays whole, and its reactions, which may lead lower, weren't searched for. In that functional it lies at -1.15 eV from the clean slab and the free adsorbate.", "series": ["Core levels after adsorption of ammonia and the methylamines on hydroxylated monoclinic ZrO₂(-111), with 4.5 bridging OH per nm², changing the number of methyl groups", "Core levels after adsorption of NMe3 on hydroxylated crystalline oxides, changing the oxide"], "slab": "The slab was cut from the bulk crystal, with 3 trilayers, of which the lowest is held. Water was split on it, at places that were sought with the learned potential PET-MAD and ranked in r²SCAN+rVV10. Its back has the same ending, which is held too. Here its cell has 21 H, 78 O, 36 Zr, 3 C and N in all, on 1.33 nm², which makes 0.75 of the added species per nm². Every OH bridges two Zr, whereas half of those on the like face of HfO₂ are terminal, so the two differ in their sites as well as their cation.", "definition": "A binding energy is the energy that takes one electron out of that atom's core shell, with the other electrons relaxed and the nuclei held, as in the main line of an X-ray photoelectron spectrum (XPS). It counts from the clean face's vacuum level, with the substrate's own lines held where they are on the clean face, as spectra are aligned in practice. A measured spectrum counts from the sample's Fermi level, and so lies several eV lower, so it's the distances between the lines here, the substrate's included, that compare with one. A shift is this line less the other, so that a positive one is a higher binding energy. Its initial-state part is the change in the depth of the shell's Kohn–Sham level without a hole, and its final-state part is the rest, which is negative where the hole is better screened. Satellites, multiplets and vibrations are left out.", "method": "Plane-wave PAW DFT in VASP 6.6.1, in r²SCAN, HSE06 and PBEsol, all on that one structure, with a cutoff of 450 eV, real-space projectors, Gaussian smearing of 0.05 eV, the Γ point, and the Coulomb kernel cut off across the vacuum. The PAW files are H, O, Zr_sv, C and N_GW. Each energy is the difference of two self-consistent total energies, with and without the hole (ΔSCF). The hole is spherical and has no spin, and the rest of the core is frozen. The runs have no spin. The electron leaves the slab. Our own classical correction turns the thin slab, with a hole in every cell, into a thick solid with one hole. It treats the hole as a charge in a layered dielectric (after Komsa and Pasquarello, Phys. Rev. Lett. 110, 095505, 2013), whose permittivity is the slab's own answer to a field in r²SCAN. With a hole the bands' fillings are held, with few or no empty bands, so VASP's warnings of too few bands and of their order are expected. The energy is minimised until a step gains under 3 meV, or for at most 16 steps (twice, if those still gain over 30), in PBEsol from the ground state's orbitals, and then in each other functional from the last one's. That aims at the state which grows out of the ground state, though where the hole pulls an empty level down, electrons can drift into it. Charges are Bader's, from critic2, and count the hole's own. They're only a rough guide to a shift, since a hole makes its atom's basin swell, and the border between two atoms of one element moves easily. So a species' gain of Bader electrons overstates what the hole draws from the slab, most of all where its atom is bonded to the surface. A bond here is a distance within about 0.4 Å of the sum of two covalent radii.", "scale": "The calculation gives only differences, so each functional is made to match one measured line of each element, which no shift depends on: N 1s at 405.52 eV in NH3 gas (as given by Jana and Herbert, 2023); C 1s at 290.84 eV in CH4 gas (as given by Wang and Chong, 2025); Zr 3d5/2 at 178.8 eV from the Fermi level in zirconium (as given by the X-Ray Data Booklet), with HSE06 made to match r²SCAN on ZrCl4 gas instead; O 1s at 539.9 eV in H2O gas (as given by Ozaki et al., 2016). ", "known_errors": "Our lab check was on OH, water and small molecules on oxides, half of them on TiO₂. r²SCAN missed 14 measured shifts between two lines of one element in one sample by 0.30 eV on average, or 11% of their mean size (HSE06 by 0.31 eV and PBEsol by 0.29 eV), and by 1.1 at most, and had the right sign in 14 of the 14 of 0.2 eV or more. It missed 4 distances between lines of unlike elements by 0.34 eV on average, or 0.16% (HSE06 by 0.26 eV and PBEsol by 0.53 eV), and by 0.5 at most. That met our own marks. It had no case like this one, with such a species on this sort of substrate, so these values' errors may be larger. A transition metal's own line in a compound is less sure: r²SCAN missed 6 measured shifts of Ti, Cr, Fe and Co between gases by 0.45 eV on average, or 18% (HSE06 by 0.30 eV). The scale of Zr is set in a metallic crystal, and carries over to other materials less well. On such scales r²SCAN's binding energies of gases were off from measurements by -0.1 to +0.1 eV for Sn, -1.2 to -0.3 eV for Ti, -1.1 to -0.3 eV for Cr, +0.3 to +0.4 eV for Fe and +0.2 to +0.9 eV for Co (at most 0.3%), and no other element was tested. A distance between such a line and another element's has that error too, and shifts between like compounds should be surer. On the molecules by which we chose the PAW files, r²SCAN's shifts differed on average from those of all-electron PySCF, whose whole core relaxes, by 0.04 eV for N (1%; 8 molecules; 0.02 eV in the final-state part alone), 0.05 eV for C (1%; 10 molecules; 0.03 eV in the final-state part alone), 0.05 eV for Zr (2%; 4 molecules; 0.05 eV in the final-state part alone) and 0.03 eV for O (2%; 8 molecules; 0.05 eV in the final-state part alone). In tests on a few insulators and semiconductors, a line moved by 0.03 eV on average and 0.16 at most with the holes twice as far apart, at the same coverage (21 holes, in PBEsol); by 0.03 eV on average and 0.10 at most with a thicker slab (9 holes, in PBEsol); by 0.01 eV on average and 0.08 at most with a finer k-mesh (15 holes, in PBEsol); by 0.03 eV on average and 0.13 at most with a cutoff of 600 eV and exact projectors (9 holes, in r²SCAN). Between our thin slabs of one compound, the distance of the substrate's own lines from each other varies by up to about 0.4 eV (0.7 in SrTiO₃). No shift of a surface species from a free molecule was checked against measurements, and such a one also has the error of the face's vacuum level. The lines are for this coverage, and include the field of the species in the other cells. In three PBEsol tests outside metals, a quarter of the coverage moved a line by 0.14 to 0.37 eV, or 14 to 27% of the species' change to the vacuum level. A line also depends on its structure: bonds 0.02 Å shorter moved one molecule's Hf 4f by 0.22 eV.", "substrate": {"about": "Its own lines are of a hole on one atom near the clean slab's middle, which is only 5 Å under its outermost atoms, moved by their initial-state shifts to the mean of that element's atoms there.", "binding_energy_eV": {"Zr 3d5/2": {"r²SCAN": 186.1, "HSE06": 186.12, "PBEsol": 185.78}, "O 1s": {"r²SCAN": 534.66, "HSE06": 534.63, "PBEsol": 534.83}}, "standard_deviation_of_those_atoms'_levels_in_r²SCAN_eV": {"Zr": 0.05, "O": 0.22}, "electronic_permittivity_in_the_slab's_middle_in_r²SCAN": 4.9, "change_of_the_vacuum_level_from_the_clean_face's_in_r²SCAN_eV": -0.32}, "lines": [{"line": "N 1s", "atom": "N1", "which_is": "N in NMe3, bonded to 3 C, and to Zr of the surface", "atoms_like_it_with_itself": 1, "bond_lengths_ang": {"C": [1.47, 1.47, 1.47], "surface Zr": [2.57]}, "height_over_the_clean_face's_outermost_heavy_atom_ang": 1.1, "binding_energy_eV": {"r²SCAN": 404.49, "HSE06": 404.56, "PBEsol": 404.62}, "shifts": [{"from": "free NMe3's N bonded to 3 C", "eV": {"r²SCAN": -0.26, "HSE06": -0.22, "PBEsol": -0.3}, "initial-state_part_in_r²SCAN_eV": 1.26, "final-state_part_in_r²SCAN_eV": -1.52}], "in_r²SCAN": {"bader_charge_without_and_with_the_hole_e": [-1.15, -1.15], "species'_gain_of_bader_electrons_with_the_hole": 0.14, "correction_for_the_hole's_images_already_included_eV": 2.65}}, {"line": "C 1s", "atom": "C2", "which_is": "C in NMe3, bonded to 3 H and N", "atoms_like_it_with_itself": 3, "bond_lengths_ang": {"H": [1.09, 1.09, 1.1], "N": [1.47]}, "height_over_the_clean_face's_outermost_heavy_atom_ang": 1.6, "binding_energy_eV": {"r²SCAN": 290.27, "HSE06": 290.31, "PBEsol": 290.22}, "shifts": [{"from": "free NMe3's C bonded to 3 H and N", "eV": {"r²SCAN": -1.0, "HSE06": -0.98, "PBEsol": -1.06}, "initial-state_part_in_r²SCAN_eV": 0.32, "final-state_part_in_r²SCAN_eV": -1.32}], "in_r²SCAN": {"bader_charge_without_and_with_the_hole_e": [0.27, -0.79], "species'_gain_of_bader_electrons_with_the_hole": 0.11, "range_of_the_like_atoms'_initial-state_shifts_from_this_one_eV": [-0.07, 0.23], "correction_for_the_hole's_images_already_included_eV": 2.69}}, {"line": "Zr 3d5/2", "atom": "Zr3", "which_is": "surface Zr bonded to 6 O, and to N of the species", "atoms_like_it_with_itself": 1, "bond_lengths_ang": {"O": [2.06, 2.06, 2.1, 2.1, 2.22, 2.35], "species N": [2.57]}, "height_over_the_clean_face's_outermost_heavy_atom_ang": -1.5, "binding_energy_eV": {"r²SCAN": 185.9, "HSE06": 185.92, "PBEsol": 185.59}, "shifts": [{"from": "the substrate's own line", "eV": {"r²SCAN": -0.2, "HSE06": -0.2, "PBEsol": -0.19}, "initial-state_part_in_r²SCAN_eV": -0.26, "final-state_part_in_r²SCAN_eV": 0.06}], "in_r²SCAN": {"bader_charge_without_and_with_the_hole_e": [2.65, 2.69], "correction_for_the_hole's_images_already_included_eV": 2.26}}], "agreement_of_the_functionals": {"shifts_whose_sign_they_agree_on": 3, "shifts_whose_sign_they_disagree_on": 0, "their_mean_span": "0.06 eV, or 11% of the shifts' mean size"}, "clean_face's_top_atoms'_binding_energies_in_r²SCAN_eV": ["Zr bonded to 7 O, 1.2 Å deep: 186.55", "Zr bonded to 6 O, 1.7 Å deep: 185.88", "Zr bonded to 7 O, 2.0 Å deep: 186.24"], "structure": {"about": "In Å, with z along the outward normal. The atoms with lines are numbered, and the rest of the species and the slab's nearest atoms follow.", "cell_ang": [[11.97, 0.0, 0.0], [-4.981, 11.115, 0.0], [0.0, 0.0, 23.0]], "atoms": ["N1 0.00 0.00 0.00", "C2 1.08 0.82 0.56", "Zr3 0.06 0.02 -2.57", "C 0.09 -1.34 0.60", "C -1.30 0.59 0.37", "H -0.74 -1.95 0.26", "H 1.04 -1.80 0.30", "H 0.06 -1.27 1.69", "H -1.33 1.63 0.05", "H -1.44 0.55 1.46", "H -2.11 0.03 -0.10", "H 2.03 0.34 0.37", "H 0.96 0.92 1.65", "H 1.08 1.80 0.10", "O 0.01 -0.35 -4.60", "O -0.34 2.02 -2.32", "H 3.77 0.71 -0.70", "O 2.06 0.65 -2.76", "O -1.23 -1.55 -2.05", "O 1.33 -1.78 -2.23", "O 2.19 3.09 -1.35", "O -1.54 3.62 -1.06", "O -2.10 0.51 -3.36", "H -2.64 -3.09 -0.67", "H 2.02 -3.73 -0.86", "O -4.20 -0.69 -1.32", "O 4.18 -0.09 -1.05", "O -2.19 -3.85 -1.04", "H 2.70 3.78 -0.91", "H -2.00 4.38 -0.67", "H -4.58 -1.48 -0.92", "Zr -0.23 -3.43 -2.34", "O 1.50 -4.39 -1.34", "Zr -2.43 2.55 -2.77", "Zr 0.43 4.02 -2.34", "Zr 3.23 -1.15 -2.77", "Zr -1.73 0.61 -5.47", "Zr -3.02 -1.46 -3.09"]}, "run_times": ["the ground state of a slab in VASP, in PBEsol and then r²SCAN and then HSE06, with its answer to a field (139 atoms): 2,479 s on 16 vCPUs (Intel Xeon).", "a core hole of a slab in VASP, in PBEsol and then r²SCAN and then HSE06, 3 runs (139 atoms): 1,698 to 2,928 s each on 16 vCPUs (AMD EPYC, Intel Xeon)."]}